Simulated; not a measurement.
{"formula": "RaFeAsO", "space_group": "P4/nmm", "property": "band gap", "method": {"name": "HSE06, without phonons or spin–orbit coupling", "program": "dft", "known_error": "In our tests HSE06 left no gap in two magnets that are measured to have one of about 1 eV or more."}, "notes": ["The calculation keeps the crystal's symmetry, so it could miss a gap that needs orbitals or charges to order, or atoms to pair.", "The remaining notes are on the crystal's structure and ground state.", "Nearly all the compounds of Ra from which the hull is built are copies of like elements' compounds, so a missing competing phase is likelier than usual.", "In square sheets of Fe in tetrahedra, r²SCAN gives moments that are too large, and often a gap. Real crystals with such sheets are mostly metals, with smaller moments or, as in FeSe and LiFeAs, no magnetic order.", "r²SCAN can give a metal moments that are too large, or that the real one lacks, and can choose the wrong order."], "caution": "Some of these results are doubtful; see the notes after them.", "values": {"band_gap_eV": 0.0}, "structure": {"origin_choice": 2, "cell": {"a": 4.226, "c": 10.703}, "sites": [["Ra", "2c", 0.25, 0.25, 0.368], ["Fe", "2a", 0.75, 0.25, 0], ["As", "2c", 0.25, 0.25, 0.8853], ["O", "2b", 0.75, 0.25, 0.5]], "relaxed_in": "r²SCAN", "starting_structure": "a guess, made by putting other elements into another crystal's structure, with its cell estimated from like compounds, by learned potentials and a fit to DFT's volumes"}, "ground_state": {"method": "r²SCAN", "program": "dft", "energy_above_hull_meV_per_atom": 288, "band_gap_eV": 0.0, "band_gap_with_spin_orbit_eV": 0.0, "magnetic_order": "antiferromagnetic", "kind_of_order_is_decided_in_this_method": false}, "notes_on_the_results": {"notes": ["HSE06's state is the lower of two that were found with the d or f orbitals filled differently, by 22 meV per atom.", "The remaining notes are on the crystal's structure and ground state.", "Another structure of this formula, one built by analogy with a form of BaFeAsO, in space group P-1, which starts out like the crystal and relaxes to a lower minimum, lies 6 meV per atom below the crystal."]}, "run_times": {"this_property": ["HSE06 single point with band energies (8 atoms, 147 k-points, bands at 9 k-points, spin-polarised): 31 min on 32 vCPUs (Intel Xeon).", "PBEsol+U single point, 6 runs (8 atoms, 16 k-points, spin-polarised): 26 s to 2.6 min each on 4 vCPUs (Intel Xeon), summing to 7.6 min.", "PBEsol+U search for the lowest filling of the orbitals (8 atoms, 16 k-points, spin-polarised, light settings): 2.4 min on 4 vCPUs (Intel Xeon).", "HSE06 single point with band energies (8 atoms, 147 k-points, bands at 9 k-points, spin-polarised): 2.9 min on 32 vCPUs (Intel Xeon).", "Together these used 19 vCPU-hours."]}}